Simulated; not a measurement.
{"material": "amorphous SiO₂/largely crystalline HfO₂ with an oxide layer of 75% Pm and 25% Mg", "family": "dipole layers between amorphous silica and largely crystalline hafnia", "design": {"dopant": "Pm", "codopant": "Mg", "share": 25}, "added_cations_1e14_per_cm2": {"Mg": 1.81, "Pm": 5.44}, "method": "Learned potentials made this structure. NEP89 quenched the two films, and PET-MAD relaxed them, and then, with every mass set to 25 u, melted the middle of the stack at 5000 K, held it at 3200 K for 4.5 ps, cooled it to 1400 K in 9 ps and then to 100 K, and relaxed it. r²SCAN in our DFT code at 500 eV (PAW, Γ point, dipole correction) then relaxed it for up to 12 steps, towards 0.12 eV/Å. Atoms tagged 0 stayed where the potentials put them, and those tagged 2 moved as one body. The undoped stacks' and crystalline oxides' values were calculated beforehand in our DFT code, with the same PAW files. A threshold shift is the vacuum step of a blank, which is the same stack with a layer of HfO₂, less this stack's. The learned potential is poor for open 4f shells, so it melted La in place of Pm, and only the DFT relaxation tells the two apart. There Pm is trivalent, with its 4f electrons held in the core, so their levels are left out of the gap.", "check_against_measurements": "This method missed its check: for six elements, differences between mean shifts were 0.32 V off, where 0.25 was allowed and predicting no change gives 0.44. That supports a large change's direction, and not its size. The other quantities are unchecked. No measured shift was compared for Pm.", "limits": "There is no silicon channel, gate metal or fixed charge, and the layer was put at the interface by hand. The potentials have no explicit long-range electrostatics. PET-MAD's energies favour large dipoles more than r²SCAN's do, so it probably exaggerates differences between layers. The slab's free faces can set its gap. The melt's height is fixed by an assumed volume for each oxide, which the added thickness mostly repeats.", "note": "This is one small glass. Its step scatters from glass to glass by 0.6 to 1.2 V, depending on the layer, so only the mean of many is a prediction. A state's shares are as our DFT code divides it among the atoms, and another division would give other shares.", "caution": "Some of these results are doubtful; see the notes after them.", "zero_of_the_shifts": "The blank only adds HfO₂ to HfO₂, which should shift nothing, yet its vacuum step lies 0.26 ± 0.05 V from that of the stack with no layer, for an unknown cause. So the zero of these shifts is unsure by about that much, and those from the blank were mostly more negative than the measured ones.", "threshold_shift_of_all_cells_V": {"mean": -0.619, "standard_error": 0.078, "cells": 128, "mean_from_the_stack_with_no_layer": -0.355}, "r2SCAN": {"vacuum_step_hafnia_less_silica_eV": 0.066, "slab_gap_eV": 4.06, "highest_filled_state_shares": {"O": 0.95, "Si": 0.0, "Hf": 0.04, "Pm": 0.0, "Mg": 0.0}, "lowest_empty_state_shares": {"O": 0.69, "Si": 0.2, "Hf": 0.02, "Pm": 0.08, "Mg": 0.01}, "threshold_shift_V": -1.296, "largest_force_left_eV_per_angstrom": 0.294, "dopants": {"Mg": {"effective_coordination_number": 4.73, "oxygen_bond_angstrom": 2.129, "share_of_its_oxygens_on_Si": 0.22, "share_of_its_oxygens_on_Hf": 0.67}, "Pm": {"effective_coordination_number": 5.13, "oxygen_bond_angstrom": 2.361, "share_of_its_oxygens_on_Si": 0.52, "share_of_its_oxygens_on_Hf": 0.52}}, "Si_O_Si_bridges": 41, "oxygens_on_one_Si": 13, "O_O_bonds": 0}, "structure_from_the_learned_potentials": {"cell_angstrom": [10.5, 10.5, 29.0], "elements": "O Si O O Si Si O O O O O Si O Si O Si O O Si O O O O Si Si O Si O Si O Si O O O Si Si O O Si O O O Si O Si O Si Si Si O O O Si Si O O O Si O O O O O O O Si O O O O O O O O O Hf Hf O O O O O O O O Hf O O O O O O O Hf O O O O O O Hf Hf O O O O Hf O Hf Hf O O O Hf Hf O O O O Hf O O O Hf O Hf O O O Hf Hf Hf O Hf O Hf O Hf Hf Hf Hf O O Hf O Pm Pm O O O O Pm O O Pm Mg O O Pm O O Mg Pm", "tags": "1000001100100110001011011011110010101011100100010011000011100010000010102122111222221221122212122111122111111221111212211121222222222211112211111111111111111111111", "positions_angstrom": [[8.351, 9.331, 9.581], [5.124, 1.172, 6.192], [5.323, 3.706, 8.53], [8.865, 1.651, 5.895], [7.66, 2.62, 6.414], [10.136, 1.412, 6.865], [0.307, 4.091, 13.214], [3.786, 0.401, 10.413], [8.237, 4.099, 6.161], [4.528, 6.225, 8.536], [10.261, 8.907, 12.065], [8.641, 9.618, 8.022], [7.549, 8.554, 5.17], [1.704, 3.169, 13.444], [2.867, 3.753, 12.46], [0.167, 6.698, 8.556], [8.772, 8.165, 7.32], [3.753, 8.69, 8.997], [2.88, 10.01, 9.402], [9.89, 0.076, 7.743], [8.56, 9.667, 13.839], [5.156, 1.147, 12.674], [0.75, 8.021, 7.76], [8.94, 8.409, 12.898], [0.871, 8.347, 11.018], [2.434, 0.303, 8.056], [7.154, 8.784, 10.507], [9.168, 7.189, 13.925], [3.922, 4.571, 11.552], [3.41, 4.402, 9.995], [5.025, 7.752, 8.58], [9.002, 6.321, 5.351], [6.041, 1.8, 10.243], [10.246, 2.674, 7.893], [9.354, 3.835, 13.905], [6.013, 2.256, 8.727], [6.14, 9.86, 11.049], [3.163, 4.462, 7.132], [9.311, 2.697, 9.302], [4.039, 6.17, 11.902], [7.822, 7.919, 11.735], [3.552, 1.296, 5.812], [1.809, 5.321, 6.83], [1.37, 1.617, 13.244], [9.44, 5.14, 6.38], [1.423, 5.681, 8.383], [2.34, 0.419, 6.446], [3.246, 7.208, 12.903], [8.935, 7.883, 5.711], [7.305, 10.165, 7.297], [1.508, 9.51, 10.105], [2.535, 6.314, 14.046], [4.047, 4.688, 8.524], [1.264, 8.144, 6.21], [5.156, 1.198, 7.83], [0.493, 4.634, 6.11], [6.268, 7.68, 9.668], [5.216, 0.693, 11.162], [9.302, 1.464, 10.198], [9.471, 5.82, 7.857], [0.996, 1.225, 6.04], [10.416, 8.448, 5.307], [9.384, 4.542, 15.417], [2.024, 6.709, 5.964], [6.22, 2.295, 5.702], [6.49, 9.203, 6.249], [7.465, 2.416, 8.018], [5.609, 8.139, 7.104], [0.06, 7.203, 10.102], [2.268, 9.375, 5.923], [8.741, 4.106, 9.792], [5.518, 10.246, 5.514], [4.348, 5.054, 23.78], [5.297, 6.992, 17.965], [6.832, 10.303, 22.012], [8.307, 3.303, 23.399], [9.308, 10.039, 19.708], [8.033, 2.837, 18.434], [2.464, 3.126, 18.046], [1.582, 3.3, 22.014], [4.35, 8.552, 23.777], [6.83, 3.304, 22.017], [9.555, 3.312, 21.812], [4.35, 1.553, 23.777], [8.366, 8.247, 19.038], [5.718, 5.054, 22.307], [4.308, 10.305, 21.82], [5.432, 8.583, 20.17], [5.388, 4.976, 20.217], [1.583, 6.8, 22.016], [1.908, 1.548, 23.827], [9.602, 1.555, 23.765], [4.43, 1.721, 15.44], [0.469, 5.05, 22.299], [0.355, 5.044, 20.172], [7.162, 8.554, 23.828], [1.907, 5.048, 23.829], [10.419, 3.68, 18.031], [3.008, 5.188, 19.613], [10.413, 1.607, 20.011], [9.0, 2.84, 16.566], [0.472, 8.549, 22.296], [4.304, 6.805, 21.821], [0.503, 6.778, 18.017], [0.159, 8.507, 20.275], [2.942, 8.527, 19.159], [1.208, 1.466, 18.322], [6.544, 8.664, 16.135], [4.035, 10.176, 19.654], [0.473, 1.549, 22.296], [7.163, 1.552, 23.827], [2.076, 3.413, 14.997], [7.672, 0.184, 18.824], [6.425, 1.579, 18.131], [4.066, 3.263, 19.687], [1.908, 8.551, 23.827], [5.021, 4.399, 15.228], [6.832, 6.803, 22.017], [1.585, 10.3, 22.01], [1.525, 4.999, 18.334], [5.014, 3.124, 17.933], [10.46, 1.547, 16.575], [9.601, 5.055, 23.773], [9.285, 3.638, 19.763], [9.603, 8.552, 23.768], [8.308, 6.801, 23.4], [4.303, 3.308, 21.822], [9.555, 6.804, 21.811], [7.161, 5.053, 23.83], [3.053, 3.299, 23.406], [8.309, 10.301, 23.397], [5.72, 1.552, 22.305], [9.558, 10.304, 21.811], [3.055, 10.299, 23.403], [5.465, 1.657, 20.102], [9.601, 6.837, 19.665], [2.687, 5.391, 16.741], [4.446, 6.714, 19.678], [3.054, 6.799, 23.406], [5.721, 8.553, 22.305], [3.645, 3.374, 16.245], [10.491, 8.668, 15.95], [2.84, 1.342, 19.742], [1.525, 8.786, 17.589], [8.081, 4.294, 13.025], [0.071, 0.368, 14.544], [7.354, 5.234, 11.122], [2.059, 7.804, 11.946], [0.162, 10.158, 18.315], [4.24, 8.212, 13.68], [2.373, 0.148, 17.243], [4.599, 6.642, 15.778], [7.191, 1.921, 16.237], [5.465, 4.097, 11.795], [6.161, 2.688, 14.023], [8.399, 8.535, 15.5], [5.148, 10.381, 17.977], [8.323, 5.32, 19.671], [4.443, 9.956, 15.623], [9.055, 2.299, 14.384], [2.801, 8.208, 16.196], [6.546, 8.691, 18.22], [0.676, 6.454, 15.226]]}, "structure_after_r2SCAN": {"cell_angstrom": [10.5, 10.5, 29.0], "elements": "O Si O O Si Si O O O O O Si O Si O Si O O Si O O O O Si Si O Si O Si O Si O O O Si Si O O Si O O O Si O Si O Si Si Si O O O Si Si O O O Si O O O O O O O Si O O O O O O O O O Hf Hf O O O O O O O O Hf O O O O O O O Hf O O O O O O Hf Hf O O O O Hf O Hf Hf O O O Hf Hf O O O O Hf O O O Hf O Hf O O O Hf Hf Hf O Hf O Hf O Hf Hf Hf Hf O O Hf O Pm Pm O O O O Pm O O Pm Mg O O Pm O O Mg Pm", "tags": "1000001100100110001011011011110010101011100100010011000011100010000010102122111222221221122212122111122111111221111212211121222222222211112211111111111111111111111", "positions_angstrom": [[8.355, 9.362, 9.583], [5.124, 1.172, 6.192], [5.323, 3.706, 8.53], [8.865, 1.651, 5.895], [7.66, 2.62, 6.414], [10.136, 1.412, 6.865], [0.264, 4.125, 12.757], [3.757, 0.37, 10.434], [8.237, 4.099, 6.161], [4.528, 6.225, 8.536], [10.308, 8.796, 12.103], [8.641, 9.618, 8.022], [7.549, 8.554, 5.17], [1.61, 3.202, 13.19], [2.911, 3.746, 12.366], [0.167, 6.698, 8.556], [8.772, 8.165, 7.32], [3.753, 8.69, 8.997], [2.848, 10.005, 9.406], [9.89, 0.076, 7.743], [8.401, 9.67, 13.593], [5.195, 1.014, 12.68], [0.75, 8.021, 7.76], [8.882, 8.348, 12.833], [0.843, 8.373, 10.918], [2.434, 0.303, 8.056], [7.163, 8.74, 10.464], [9.036, 7.207, 13.931], [3.926, 4.557, 11.441], [3.334, 4.362, 9.923], [5.025, 7.752, 8.58], [9.002, 6.321, 5.351], [6.037, 1.726, 10.223], [10.246, 2.674, 7.893], [9.324, 3.989, 13.508], [6.013, 2.256, 8.727], [6.102, 9.774, 10.976], [3.163, 4.462, 7.132], [9.369, 2.741, 9.343], [4.112, 6.153, 11.714], [7.85, 7.808, 11.621], [3.552, 1.296, 5.812], [1.809, 5.321, 6.83], [1.339, 1.648, 12.952], [9.44, 5.14, 6.38], [1.423, 5.681, 8.383], [2.34, 0.419, 6.446], [3.279, 7.261, 12.603], [8.935, 7.883, 5.711], [7.305, 10.165, 7.297], [1.401, 9.605, 10.038], [2.47, 6.503, 13.757], [4.047, 4.688, 8.524], [1.264, 8.144, 6.21], [5.156, 1.198, 7.83], [0.493, 4.634, 6.11], [6.312, 7.627, 9.605], [5.212, 0.619, 11.145], [9.411, 1.537, 10.274], [9.471, 5.82, 7.857], [0.996, 1.225, 6.04], [10.416, 8.448, 5.307], [9.472, 4.617, 15.035], [2.024, 6.709, 5.964], [6.22, 2.295, 5.702], [6.49, 9.203, 6.249], [7.465, 2.416, 8.018], [5.609, 8.139, 7.104], [-0.019, 7.238, 10.062], [2.268, 9.375, 5.923], [8.69, 4.128, 9.725], [5.518, 10.246, 5.514], [3.991, 5.236, 23.229], [5.121, 7.149, 17.51], [6.476, 10.484, 21.461], [7.951, 3.485, 22.848], [9.117, 10.254, 19.136], [7.867, 2.931, 17.88], [2.364, 3.34, 17.598], [1.226, 3.482, 21.462], [3.993, 8.734, 23.225], [6.473, 3.486, 21.466], [9.198, 3.493, 21.261], [3.994, 1.735, 23.226], [8.263, 8.423, 18.037], [5.361, 5.236, 21.756], [3.951, 10.487, 21.268], [5.143, 8.827, 19.616], [5.094, 5.173, 19.675], [1.226, 6.982, 21.464], [1.551, 1.73, 23.276], [9.246, 1.737, 23.214], [4.349, 1.969, 15.063], [0.112, 5.232, 21.747], [0.048, 5.243, 19.6], [6.805, 8.736, 23.277], [1.55, 5.229, 23.277], [10.318, 3.645, 17.596], [2.709, 5.428, 19.174], [10.089, 1.74, 19.53], [8.927, 2.885, 16.082], [0.115, 8.731, 21.745], [3.947, 6.987, 21.27], [0.24, 6.852, 17.38], [-0.214, 8.651, 19.721], [2.709, 8.629, 18.68], [1.03, 1.704, 17.974], [6.308, 8.804, 15.624], [3.737, 10.472, 19.012], [0.116, 1.731, 21.744], [6.806, 1.734, 23.276], [1.85, 3.538, 14.744], [7.413, 0.331, 18.368], [6.199, 1.734, 17.586], [3.893, 3.553, 19.178], [1.551, 8.733, 23.276], [4.917, 4.644, 14.773], [6.475, 6.984, 21.466], [1.228, 10.482, 21.459], [1.324, 5.14, 17.861], [4.914, 3.374, 17.446], [10.345, 1.574, 16.021], [9.244, 5.237, 23.222], [9.016, 3.82, 19.226], [9.246, 8.733, 23.217], [7.952, 6.983, 22.849], [3.946, 3.49, 21.271], [9.198, 6.986, 21.26], [6.804, 5.234, 23.279], [2.696, 3.481, 22.855], [7.952, 10.483, 22.846], [5.363, 1.734, 21.754], [9.202, 10.485, 21.26], [2.698, 10.481, 22.852], [5.148, 1.79, 19.526], [9.32, 7.013, 18.986], [2.548, 5.673, 16.338], [4.118, 7.007, 19.148], [2.698, 6.981, 22.855], [5.364, 8.735, 21.754], [3.557, 3.612, 15.817], [10.588, 8.923, 15.429], [2.497, 1.594, 19.417], [1.503, 9.094, 17.031], [8.04, 4.591, 12.743], [-0.187, 0.477, 14.024], [7.223, 5.311, 10.899], [2.179, 7.792, 11.532], [0.053, 10.362, 17.831], [4.308, 8.292, 13.281], [2.416, 0.383, 17.189], [4.449, 6.868, 15.404], [7.076, 1.983, 15.704], [5.464, 4.049, 11.59], [6.052, 2.887, 13.768], [8.282, 8.64, 15.421], [4.984, 10.563, 17.384], [8.058, 5.488, 18.979], [4.593, 10.141, 14.908], [8.903, 2.455, 13.894], [2.932, 8.66, 15.706], [6.277, 8.897, 17.733], [0.592, 6.605, 14.94]]}, "notes_on_the_results": {"known_limit": "Where our DFT code holds a lanthanide's 4f shell in the core, it uses pslibrary's PAW files with an added f projector. That projector was set by agreement with VASP, so a repeat in VASP isn't wholly independent. "}, "run_times": ["melt and quench of 2 cells with the learned potential PET-MAD, 64 runs (163 atoms): 2,687 to 6,973 s each on 4 vCPUs (AMD EPYC, Intel Xeon).", "r²SCAN relaxation in our DFT code, 128 runs (163 atoms): 160 to 1,145 s each on 16 vCPUs (AMD EPYC, Intel Xeon).", "HSE06 single point in our DFT code, 4 runs (163 atoms): 549 to 961 s each on 16 vCPUs (AMD EPYC, Intel Xeon)."]}